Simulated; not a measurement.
{"formula": "K3I2Br", "space_group": "P-3m1", "property": "lattice thermal conductivity", "of": {"temperature_K": 300}, "method": {"name": "the phonons' Boltzmann equation with three-phonon, four-phonon and isotope scattering, and wave-like tunnelling between branches, on forces from r²SCAN+rVV10", "program": "The DFT code, phono3py 4.13 and FourPhonon 1.3, with our own scripts for the force constants", "known_error": "In our tests near 300 K, some in PBEsol, crystals that were too anharmonic for this method or had imaginary modes came out at 0.3 to 4 times the measured value."}, "notes": ["I and Br are ordered here on sites with like surroundings, over which a real sample may mix them at random. The conductivity is the ordered model's. Scattering by disorder is left out, so the disordered alloy's may be several times lower, above all where it mixes unlike masses.", "An element's sites are numbered in the order in which the structure lists them.", "Wavevectors q are in the reciprocal axes of the conventional cell.", "The values leave out spin–orbit coupling.", "The remaining notes are on the crystal's structure and ground state.", "The gap of a halide in r²SCAN+rVV10 is typically 25 to 35% too narrow, by our tests.", "With spin–orbit coupling a gap in r²SCAN+rVV10 is usually too narrow, so it needn't be nearer the real one than the gap without."], "caution": "Some of these results are doubtful; see the notes after them.", "structure": {"cell": {"a": 4.842, "c": 11.87}, "sites": [["K", "1a", 0, 0, 0], ["K", "2d", "1/3", "2/3", 0.3495], ["I", "2d", "1/3", "2/3", 0.8252], ["Br", "1b", 0, 0, 0.5]], "relaxed_in": "r²SCAN+rVV10", "starting_structure": "a calculated one from the Materials Project"}, "values": {"conductivity_W_per_m_K": null}, "ground_state": {"method": "r²SCAN+rVV10", "program": "dft", "energy_above_hull_meV_per_atom": 5, "magnetic_order": "none"}, "notes_on_the_results": {"notes": ["The conductivity isn't settled, since in displacements as large as thermal motion's at 300 K the cubic forces are 33.9% of the harmonic ones, and we trust force constants of the lattice at rest only up to 30%. Its phonons' widths are on average 4.3% of their frequencies. The fitted force constants give no imaginary phonon.", "The solution itself came to 1.60 W/(m K), as a mean over directions. That and the figures below may be far off, and count as no values. In our tests, crystals that were too anharmonic mostly came out at 0.4 to 0.9 times their measured conductivities, but CuI at 4 times. The force constants were fitted to the forces in 124 randomly displaced supercells, with Born charges found by perturbation theory with r²SCAN.", "By direction, the solution came to 1.56 W/(m K) in the plane of a and b, and 1.68 along c.", "The heat capacity is 1.01 MJ/(m³ K). In displacements as large as classical thermal motion's, the cubic forces are 34% of the harmonic ones. The strongest bonds set that figure, which says little of a loosely held atom. Over all the modes, most of which carry little heat, the phonons' widths are on average 4.3% of their frequencies, and would be 2.2% without four-phonon scattering. Four-phonon collisions make 23% of the scattering of those that carry the heat.", "Half of the heat is carried by phonons below 33 cm⁻¹, and nine tenths below 53, in a spectrum that reaches 151 and whose widest gap runs from 82 to 100. Half is carried by free paths of over 15 nm, in modes that hold 4.4% of the heat capacity. Half is carried by phonons that are faster than 1.4 km/s, and half by those that live longer than 10 ps. These medians follow whichever modes still carry the heat, so more scattering can raise them.", "By frequency, in steps of 10 cm⁻¹ from zero, the shares of the heat are 7, 17, 22, 22, 19, 9 and 2%, with 4% above 70. By branch, counted from the lowest at each wavevector, the first 6 carry 28, 25, 19, 10, 8 and 4%, and the other 12 together 6%.", "These are the 8 modes with the largest shares of the heat on this mesh of 2,023 wavevectors, each with its number of equivalent wavevectors, its frequency, speed and lifetime, and their joint share: branch 2 at q = (1/17, 0, 1/7), ×6, 7 cm⁻¹, 1.2 km/s, 180 ps, 1.4%; branch 1 at q = (1/17, 0, 1/7), ×6, 7 cm⁻¹, 1.2 km/s, 170 ps, 1.3%; branch 3 at q = (0, 0, 1/7), ×2, 10 cm⁻¹, 2.5 km/s, 94 ps, 1.2%; branch 1 at q = (1/17, 1/17, 0), ×6, 9 cm⁻¹, 1.2 km/s, 160 ps, 1.0%; branch 2 at q = (1/17, 0, 0), ×6, 9 cm⁻¹, 2.3 km/s, 29 ps, 1.0%; branch 3 at q = (1/17, 0, 0), ×6, 14 cm⁻¹, 3.3 km/s, 14 ps, 1.0%; branch 1 at q = (0, 1/17, 1/7), ×6, 9 cm⁻¹, 2.2 km/s, 36 ps, 0.9%; branch 1 at q = (1/17, 1/17, 2/7), ×12, 13 cm⁻¹, 1.4 km/s, 55 ps, 0.9%. The modes nearest Γ also stand for the longer waves that the mesh misses, so their shares, and those of the lowest frequencies, depend on the mesh. The four-phonon rates are sampled at random, so the lifetime and share of a mode that is scattered mostly that way can be far off.", "It would be 34% higher without four-phonon scattering, the same with one isotope of each element, and 1% lower by relaxation times, which treat every collision as resisting the flow. Tunnelling between modes gives 7% of it, or 0.11 W/(m K), which is left out of the shares of the heat above. Our own correction for the longest sound waves, which phono3py's mesh samples poorly, gives 4% of the conductivity. In grains of 100 nm, whose walls scatter every phonon, it is 1.31 W/(m K), or 82% as much. That includes 0.11 W/(m K) of tunnelling, which was calculated again with the walls' scattering added to the modes' widths. Of the heat in those grains, tunnelling aside, half is carried below 36 cm⁻¹ and nine tenths below 55, and the lowest three branches carry 68%. Tunnelling isn't calculated again for the mean values without four-phonon scattering and with one isotope of each element, but is held at 0.11 W/(m K).", "By the fitted force constants, the lowest optical mode at Γ is 48 cm⁻¹, moving the atoms mostly perpendicular to c, with 89% of its kinetic energy on I and 11% on K (11% on K2); and the lowest mode of the waves that double the cell, at A, is 27 cm⁻¹, moving the atoms mostly perpendicular to c, with 79% of its kinetic energy on I and 21% on K (14% on K1). Under 40 cm⁻¹ the fit can be off by tens of cm⁻¹, and can hide a weak instability. A mode can be low because its atoms are heavy, so these shares needn't show which atom is held most loosely.", "At 300 K its phonons are strongly damped. Heat then also shifts their frequencies, which is left out, and can change the value by a third or more.", "A separate calculation of its harmonic spectrum, by frozen waves, found no imaginary mode at its own wavevectors."]}, "run_times": {"this_property": ["Drawing of randomly displaced supercells: 1 s on 4 vCPUs (AMD EPYC).", "r²SCAN+rVV10 single point, 126 runs: from 6 s (18 atoms, 4 k-points) to 29 s (30 atoms, 3 k-points) on 4 vCPUs, summing to 28 min.", "r²SCAN+rVV10 single point, 2 runs (30 atoms, 2×2×2 k-mesh): 9 to 10 s each on 16 vCPUs (AMD EPYC).", "r²SCAN DFPT permittivity and Born charges with their ground state (6 atoms, 50 k-points, further k-points of its own for the field's response): 16 s on 4 vCPUs (Intel Xeon 6975P-C).", "phono3py and FourPhonon, phonon Boltzmann transport with three-phonon scattering and randomly sampled four-phonon processes, after a fit of force constants to given forces (6 atoms, 2,023 three-phonon q-points): 2.5 min on 16 vCPUs (AMD EPYC).", "Together these used 2.6 vCPU-hours."]}}